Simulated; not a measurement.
{"material": "amorphous Ti₆₅Al₃₅ oxide", "family": "optical oxide films and glasses", "design": {"base": "Ti", "second": "Al", "second_percent": 35, "third": null, "third_percent": 0, "fourth": null, "fourth_percent": 0}, "nominal_atomic_percent": {"Al": 12.39, "O": 64.6, "Ti": 23.01}, "method": "One cell of this glass, which learned potentials quenched from the melt and DFT then relaxed. One cell's values scatter about the glass's. Springs kept the hot anions from pairing. So fast a quench leaves more disorder than a real glass has, and the composition may really crystallise or unmix. VASP then calculated the cells in r²SCAN+rVV10 at one k-point, without spin. A cell counts as relaxed if no force is over 0.15 eV/Å. A learned potential proposes how the ions follow a strain or a field, and directions in which it slides are pinned. That can leave one cell's modulus a fifth too high. The moduli are Voigt's averages, an upper bound. Neighbours are counted within 1.32 times the cation's usual distance to its three nearest anions, and their means are over the cations. The mean bond length averages each kind of bond's median. The formation energy is from the elements' crystals and molecules, whose runs had their own cutoff and k-meshes, with no correction. The electrons' responses are plain r²SCAN's. The spectrum is of independent electrons on a finer mesh, with the empty bands raised by HSE06's shift. Tauc's line is fitted where α is 30,000 to 200,000 per cm, and no gap is given where it ends well below the cells' lowest transitions. The index is at 633 nm, from ε∞ in a finite field, with that spectrum's dispersion.", "check_against_measurements": {"summary": "Against measurements on dense films and bulk glasses of oxides and oxynitrides, this method's mean error, and its root-mean-square error in a change, were: density 1% low and 5% (45 cases); Young's modulus 18% low and 21% (29 cases); index 1% high and 3% (34 cases); dielectric constant κ 3% low and 37% (76 cases); Tauc gap 13% low and 23% (31 cases, and 1 with no value). Over amorphous materials of all sorts, they were 1% high and 2% for 50 bond lengths, and 1% high and 13% for 53 coordination numbers. No formation energy or thermal conductivity was compared.", "properties": {"density": {"bar": "met", "least_change_taken_as_resolved": "12%"}, "Young's modulus": {"bar": "missed, with an error in a change of 21% (23% among films), against a bar of 11% and 64% for predicting no change", "least_change_taken_as_resolved": "26%"}, "refractive index": {"bar": "missed, with an error in a change of 4.1% among films, against a bar of 3.5% and 19% for predicting no change", "least_change_taken_as_resolved": "7%"}, "dielectric constant κ": {"bar": "missed, with an error in a change of 37% (45% among films), against a bar of 15% and 90% for predicting no change", "least_change_taken_as_resolved": "57%"}, "Tauc gap": {"bar": "missed, with an error in a change of 23%, against a bar of 9% and 39% for predicting no change", "least_change_taken_as_resolved": "26%"}, "mean bond length": {"bar": "missed, with an error in a change of 2.7% among films, against a bar of 2% and 22% for predicting no change", "least_change_taken_as_resolved": "4%"}, "mean coordination number": {"bar": "missed, with an error in a change of 13% (15% among films), against a bar of 10% and 69% for predicting no change", "least_change_taken_as_resolved": "17%"}}}, "atoms_in_the_cell": {"Al": 12, "O": 64, "Ti": 23}, "density_g_per_cm3": 3.61, "youngs_modulus_gpa": 130.622, "mean_coordination": 5.229, "mean_bond_length_angstrom": 1.897, "formation_energy_ev_per_atom": -3.261, "static_dielectric_constant": 20.544, "refractive_index": 2.163, "tauc_gap_ev": 4.238, "bulk_modulus_gpa": 123.706, "shear_modulus_gpa": 49.328, "electronic_dielectric_constant": 4.45, "hse06_gap_between_levels_at_gamma_ev": 4.317, "failures": [], "structure_from_the_learned_potential": {"cubic_cell_side_angstrom": 10.409, "positions_angstrom": {"Al": [[9.962, 0.274, 6.93], [0.947, 8.524, 0.559], [4.921, 7.62, 1.876], [5.717, 8.018, 4.592], [9.059, 8.014, 5.554], [3.614, 10.24, 0.525], [0.433, 2.44, 1.659], [2.806, 6.272, 10.205], [7.792, 2.328, 0.675], [2.018, 7.356, 6.207], [5.507, 1.524, 9.33], [8.78, 2.585, 7.939]], "O": [[5.149, 3.231, 8.949], [4.765, 8.83, 5.897], [6.129, 1.765, 2.923], [3.946, 6.422, 8.864], [9.838, 8.384, 3.957], [3.495, 6.395, 6.305], [3.536, 0.818, 6.788], [7.639, 9.067, 9.759], [9.528, 8.135, 1.284], [0.344, 0.049, 5.309], [0.885, 5.864, 2.625], [7.627, 9.643, 2.125], [2.776, 5.264, 4.019], [0.836, 0.871, 2.889], [5.902, 6.348, 5.406], [2.801, 10.282, 4.235], [9.311, 1.415, 0.816], [6.184, 0.925, 5.562], [7.503, 8.148, 4.494], [7.763, 3.048, 9.446], [3.811, 0.887, 1.922], [1.098, 6.815, 0.078], [4.347, 3.973, 6.196], [1.923, 7.877, 4.538], [8.651, 5.813, 9.998], [5.455, 4.774, 3.301], [8.511, 6.354, 6.017], [7.139, 3.757, 5.226], [1.629, 2.55, 5.006], [8.671, 5.979, 2.397], [5.456, 9.646, 3.677], [2.583, 3.311, 7.826], [4.915, 9.181, 1.09], [8.532, 1.211, 3.95], [2.909, 4.524, 9.959], [6.539, 8.015, 7.528], [1.392, 1.958, 0.157], [10.338, 9.718, 10.16], [6.142, 5.167, 0.369], [10.392, 2.73, 8.628], [2.351, 9.336, 10.136], [0.164, 4.147, 0.642], [6.092, 5.34, 7.89], [2.522, 8.556, 7.337], [0.717, 5.211, 8.349], [3.497, 6.755, 1.32], [3.9, 0.875, 9.559], [2.033, 3.136, 2.473], [0.403, 4.738, 5.419], [6.35, 0.633, 8.094], [8.82, 9.319, 6.742], [10.104, 3.173, 3.225], [9.391, 1.954, 6.303], [4.528, 9.043, 8.649], [6.568, 7.156, 2.18], [4.341, 7.315, 3.57], [8.518, 4.358, 7.481], [0.267, 7.241, 6.49], [4.053, 2.019, 4.531], [1.657, 8.588, 2.203], [6.485, 1.154, 0.421], [8.934, 0.781, 8.444], [7.686, 3.593, 1.835], [1.081, 0.35, 7.965]], "Ti": [[6.806, 5.127, 2.121], [2.785, 1.599, 3.258], [1.264, 3.835, 9.377], [2.416, 6.938, 3.013], [0.274, 1.029, 9.491], [4.705, 7.674, 7.55], [8.649, 9.784, 0.565], [10.122, 1.733, 4.552], [4.443, 5.297, 4.814], [1.101, 4.341, 3.714], [1.119, 9.523, 3.832], [7.192, 4.858, 9.364], [4.54, 0.133, 5.243], [3.045, 2.536, 6.177], [7.137, 5.189, 6.295], [5.899, 0.153, 2.165], [8.322, 7.873, 2.796], [10.081, 5.481, 6.837], [9.905, 5.868, 0.913], [7.346, 9.582, 8.017], [4.102, 4.468, 8.272], [7.0, 2.058, 4.463], [2.949, 9.994, 8.288]]}}, "structure_relaxed_by_dft": {"cubic_cell_side_angstrom": 10.405, "positions_angstrom": {"Al": [[9.929, 0.231, 6.98], [0.864, 8.506, 0.577], [4.921, 7.643, 1.831], [5.737, 8.003, 4.581], [9.06, 8.003, 5.495], [3.503, 10.278, 0.553], [0.431, 2.481, 1.688], [2.818, 6.231, 10.18], [7.834, 2.452, 0.706], [1.983, 7.393, 6.151], [5.566, 1.409, 9.277], [8.851, 2.583, 8.007]], "O": [[5.197, 3.105, 8.982], [4.818, 8.86, 5.883], [6.094, 1.764, 2.807], [3.908, 6.329, 8.787], [9.843, 8.435, 3.907], [3.463, 6.444, 6.21], [3.543, 0.807, 6.787], [7.616, 8.925, 9.685], [9.666, 7.838, 1.314], [0.331, 0.041, 5.336], [0.882, 5.892, 2.623], [7.657, 9.646, 1.962], [2.793, 5.299, 3.971], [0.83, 0.903, 2.936], [5.891, 6.341, 5.408], [2.826, 10.31, 4.237], [9.358, 1.6, 0.855], [6.169, 1.003, 5.494], [7.521, 8.109, 4.418], [7.82, 3.11, 9.466], [3.814, 0.919, 1.927], [1.158, 6.831, 0.02], [4.319, 3.996, 6.241], [1.923, 7.904, 4.491], [8.685, 5.826, 9.997], [5.427, 4.818, 3.294], [8.507, 6.374, 6.045], [7.134, 3.791, 5.186], [1.613, 2.544, 5.06], [8.619, 5.946, 2.46], [5.516, 9.645, 3.654], [2.619, 3.239, 7.879], [4.837, 9.216, 1.067], [8.508, 1.277, 3.982], [2.937, 4.472, 9.994], [6.438, 7.886, 7.527], [1.468, 1.91, 0.25], [10.147, 9.767, 0.004], [6.134, 5.125, 0.35], [0.058, 2.635, 8.708], [2.167, 9.509, 10.118], [0.22, 4.151, 0.658], [6.116, 5.231, 7.891], [2.569, 8.556, 7.277], [0.742, 5.165, 8.34], [3.52, 6.751, 1.283], [3.947, 0.821, 9.554], [2.032, 3.163, 2.516], [0.451, 4.787, 5.444], [6.331, 0.497, 8.023], [8.782, 9.283, 6.724], [10.113, 3.196, 3.281], [9.402, 1.899, 6.392], [4.423, 8.947, 8.724], [6.575, 7.181, 2.06], [4.358, 7.371, 3.528], [8.583, 4.333, 7.446], [0.252, 7.288, 6.471], [4.05, 2.073, 4.54], [1.691, 8.641, 2.173], [6.704, 1.078, 0.317], [8.933, 0.736, 8.592], [7.64, 3.6, 1.946], [1.046, 0.253, 7.987]], "Ti": [[6.766, 5.159, 2.127], [2.788, 1.631, 3.278], [1.25, 3.827, 9.465], [2.44, 6.963, 2.974], [0.374, 0.947, 9.59], [4.572, 7.646, 7.519], [8.357, 10.12, 0.32], [10.119, 1.739, 4.61], [4.422, 5.298, 4.85], [1.097, 4.391, 3.723], [1.098, 9.548, 3.812], [7.232, 4.901, 9.37], [4.542, 0.15, 5.227], [3.033, 2.545, 6.203], [7.152, 5.182, 6.304], [5.865, 0.129, 2.144], [8.346, 7.859, 2.693], [10.095, 5.506, 6.863], [9.89, 5.941, 0.977], [7.29, 9.409, 7.945], [4.14, 4.349, 8.343], [6.952, 2.13, 4.362], [2.943, 10.011, 8.269]]}}, "run_times": ["melt and quench on the learned potential PET-MAD-S 1.6, 6 runs (96 to 99 atoms): 3,731 to 5,355 s each on 4 vCPUs (AMD EPYC, Intel Xeon).", "r²SCAN+rVV10 relaxation in VASP, 6 runs (96 to 99 atoms): 1,215 to 3,074 s each on 16 vCPUs (AMD EPYC, Intel Xeon).", "r²SCAN response to a field in VASP, 4 runs (96 to 99 atoms): 789 to 1,846 s each on 16 vCPUs (AMD EPYC, Intel Xeon).", "r²SCAN+rVV10 force constants in VASP, 4 runs (96 to 99 atoms): 578 to 1,416 s each on 16 vCPUs (AMD EPYC, Intel Xeon).", "r²SCAN+rVV10 elastic constants in VASP, 6 runs (96 to 99 atoms): 891 to 3,131 s each on 16 vCPUs (AMD EPYC, Intel Xeon).", "HSE06 levels in VASP, 4 runs (96 to 99 atoms): 125 to 203 s each on 16 vCPUs (AMD EPYC, Intel Xeon).", "r²SCAN optical spectrum in VASP, 4 runs (96 to 99 atoms): 423 to 559 s each on 16 vCPUs (AMD EPYC, Intel Xeon)."]}